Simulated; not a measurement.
{"formula": "La3Cu2Al3", "space_group": "Cmcm", "property": "plasma frequency and Fermi velocity", "method": {"name": "r²SCAN", "program": "The DFT code and BoltzTraP2 26.3.1", "known_error": "In our tests on 28 metals, its plasma frequencies missed the measured ones by 13% in the median and were mostly too high, most of all in the magnets Fe and FeSn, at 1.7 and 2.6 times the measured."}, "notes": ["BoltzTraP2 interpolated the bands from 840 irreducible k-points. The sums over the Fermi surface are at 300 K, without spin–orbit coupling. The plasma frequency is Drude's, unscreened. All electrons are taken to have one mean free path λ, which isn't calculated. Correlations that make electrons heavier are left out."], "structure": {"cell": {"a": 4.661, "b": 10.403, "c": 15.209}, "sites": [["La", "4c", 0, 0.0844, 0.25], ["La", "8f", 0, 0.4039, 0.1128], ["Cu", "8f", 0, 0.3013, 0.5937], ["Al", "4c", 0, 0.781, 0.25], ["Al", "8f", 0, 0.1223, 0.0326]], "relaxed_in": "r²SCAN", "starting_structure": "a calculated one from the Alexandria database"}, "values": {"plasma_frequency_eV": 2.56, "rms_fermi_velocity_1e5_m_per_s": 3.18, "resistivity_times_mean_free_path_1e-16_ohm_m2": 25.8, "lowest_plasma_frequency_eV": 2.38, "highest_plasma_frequency_eV": 2.67, "resistivity_times_mean_free_path_along_best_axis_1e-16_ohm_m2": 22.7, "resistivity_times_mean_free_path_along_worst_axis_1e-16_ohm_m2": 28.9}, "ground_state": {"method": "r²SCAN", "program": "dft", "energy_above_hull_meV_per_atom": 41, "magnetic_order": "none"}, "notes_on_the_results": {"notes": ["The plasma frequency is 2.67 eV along c, 2.62 along b and 2.38 along a, with a root mean square of 2.56. On their own k-mesh, these sums have 0.57 states per eV and atom at the Fermi level.", "The resistivity times λ is 22.7 × 10⁻¹⁶ Ω m² along b, 26.4 along c and 28.9 along a, with a harmonic mean of 25.8."]}, "run_times": {"this_property": ["r²SCAN single point with band energies, 7 runs (16 atoms, 120 k-points): from 13 s (bands at 50 k-points) to 63 s (bands at 840 k-points) on 16 vCPUs (AMD EPYC), summing to 5.0 min.", "BoltzTraP2, band interpolation and Boltzmann transport, 4 runs (16 atoms, 10 bands): from 3 s (50 irreducible k-points) to 6 s (840 irreducible k-points) on 4 vCPUs (AMD EPYC), summing to 16 s.", "Together these used 80 vCPU-minutes."]}}